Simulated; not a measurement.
{"case": "Te in place of Ge or Si at the interface of Si₀.₇₅Ge₀.₂₅ on Si(001)", "method": "The results below are calculated by density functional theory, and not measured. Each follows the name of its functional. The learned potential PET-MAD relaxed 172 starting structures. From its lowest, undistorted sites and displacements of the best, r²SCAN in our DFT code (PAW, 500 eV, Gaussian smearing of 0.1 eV) relaxed 28 to 0.02 eV/Å on a shifted 3×3 k-mesh, and gave the listed sites' values on 7×7. The cell keeps the clean superlattice's size. HSE06, also in our DFT code, ran on the whole cell at r²SCAN's structures. Its value is its difference from r²SCAN on 3×3, added to r²SCAN's. Taking that on 2×2 instead moves the energies and shifts that are given by up to 0.01 eV. Band edges are the bulk crystal's in the same functional, placed in the cell by the potential at its atoms. For the lower density, only each region's lowest site, and any undistorted rival of a distorted one, were relaxed again by r²SCAN in a wider cell, with spin where they had it and values on 4×4. The meshes leave a change of under about 0.03 eV between the densities unresolved. A site has spin only where a moment is given. Nothing has spin–orbit coupling.", "check_against_measurements": "Eight partition energies, of B, P and As between Si or Ge and SiGe and of Be and Zn at junctions on GaAs and InP, were compared with values worked out from measured concentrations, after scaling to the measured alloy where that differed. r²SCAN had the preferred side right in all eight and missed them by 0.05 eV (root mean square), and HSE06 by 0.07 eV, against 0.12 eV for guessing no preference. Arsenic was tested only against Ge, and the values on Si are means over two ordered alloys, of which that with 25% Ge gave P no preference. No measurement tested the segregation energies to the interface itself, the shifts, the offsets, any interstitial, any other dopant or host, or any other sort of junction.", "numerical_checks": "In 13 cases at such junctions, r²SCAN single points in VASP came within 0.02 eV of our DFT code's for one segregation energy each and any shift, and a finer k-mesh moved those by up to 0.02 eV. A longer search found no lower site for that energy. In eight more, with Li, Na, Cu, Br, Tl, Pb, Sc and Cd, r²SCAN in VASP came within 0.03 eV.", "limits": "This is one ordered interface at 0 K, with one dopant atom in each cell. It has no steps, dislocations, vacancies, clusters or second phases, which can dominate a real sample, and nothing tests whether so much of the dopant would dissolve.", "interface": "Calculated figures here are r²SCAN's, unless another method is named. The cell is a coherent (001) superlattice of 27 Å of Si and 28 Å of Si₀.₇₅Ge₀.₂₅, in the diamond structure, at r²SCAN's lattice constant of Si (a = 5.444 Å). The Si₀.₇₅Ge₀.₂₅ is compressed by 0.9% in the plane. The Si₀.₇₅Ge₀.₂₅ is an ordered stand-in for the random alloy, in which every atom has one Ge and three Si neighbours. Its planes come in pairs, alternately of pure Si and half Ge, and it ends at both faces in one plane of pure Si. The atoms and the period were relaxed in r²SCAN from the ideal lattice's sites. No intermixed or stepped interface was tried, and there are no dislocations.", "definitions": "The segregation energy is that of the cell with Te on the lowest site found at the interface, less that with it on the lowest found in one side's interior, both in place of Ge or Si. It is negative where the dopant prefers the interface, which reaches from about 3.6 Å under the boundary to 2.8 Å over it. The boundary is the height at which Si, below, meets Si₀.₇₅Ge₀.₂₅. The energies in sites count from that lowest site at the interface. Every cell is neutral and has one dopant, so in an interior too the dopants form a sheet. Its carriers can pass to the other side, 1 to 2 nm away, so that reference isn't a bulk crystal's at a set Fermi level. The shift is the rise that the dopant gives to the bands of Si₀.₇₅Ge₀.₂₅ against those of Si, from the electrostatic potential at each side's deep atoms, followed along its slope to the boundary. Only one of the cell's two interfaces is doped. An offset is the edge of Si₀.₇₅Ge₀.₂₅ less that of Si. Te was also tried as an interstitial, with DFT only where the potential put that near the lowest. Sites that replace different atoms are compared at the chemical potentials that the crystals Si and Si₃Ge set.", "warnings": ["The alloy is one ordered arrangement. In r²SCAN two such alloys on Si departed from a steady trend with Ge by about 0.1 eV in the conduction offset and 0.06 eV in donors' energies, so smaller values needn't have a random alloy's sign.", "Some of these results are doubtful; see the notes after them."], "dopant_density_in_1e14_per_cm2": 1.69, "segregation_energy_eV": {"from the interior of Si": {"r2SCAN": -0.05, "HSE06": -0.05}, "from the interior of Si₀.₇₅Ge₀.₂₅": {"r2SCAN": -0.03, "HSE06": -0.02}}, "band_offset_shift_eV": {"r2SCAN": null, "HSE06": null}, "lowest_site_at_the_interface": {"relaxed_in": "r2SCAN", "place": "the third atomic layer of Si", "sort": "in place of Si", "height_over_the_boundary_A": -3.4, "neighbours": "2 Si at 2.53 Å", "replaces_atom": 71, "an_atom_beside_it_bonds_to_one_beside_its_copy_in_the_next_cell": true, "largest_move_of_another_atom_A": 0.8}, "partition_energy_eV": {"inside Si₀.₇₅Ge₀.₂₅ less inside Si": {"r2SCAN": -0.01, "HSE06": -0.03}}, "band_offsets_eV": {"r2SCAN": {"clean": {"valence": 0.17, "conduction": -0.06}}, "HSE06": {"clean": {"valence": 0.2, "conduction": -0.05}}}, "at_a_lower_density_in_r2SCAN": {"dopant_density_in_1e14_per_cm2": 0.84, "segregation_energy_eV": {"from the interior of Si": 0.0, "from the interior of Si₀.₇₅Ge₀.₂₅": 0.1}, "band_offset_shift_eV": null, "neighbours_at_the_interface": "4 Si at 2.67 to 2.69 Å"}, "sites": [{"relaxed_in": "r2SCAN", "place": "the interior of Si", "sort": "in place of Si", "height_over_the_boundary_A": -14.3, "neighbours": "2 Si at 2.53 Å", "replaces_atom": 37, "an_atom_beside_it_bonds_to_one_beside_its_copy_in_the_next_cell": true, "largest_move_of_another_atom_A": 0.8, "counts_as_the_interface": false, "energy_eV": {"r2SCAN": 0.05, "HSE06": 0.05}}, {"relaxed_in": "r2SCAN", "place": "the sixth atomic layer of Si", "sort": "in place of Si", "height_over_the_boundary_A": -7.5, "neighbours": "2 Si at 2.53 Å", "replaces_atom": 57, "an_atom_beside_it_bonds_to_one_beside_its_copy_in_the_next_cell": true, "largest_move_of_another_atom_A": 0.8, "counts_as_the_interface": false, "energy_eV": {"r2SCAN": 0.05}}, {"relaxed_in": "r2SCAN", "place": "the third atomic layer of Si", "sort": "in place of Si", "height_over_the_boundary_A": -3.4, "neighbours": "2 Si at 2.53 Å", "replaces_atom": 71, "an_atom_beside_it_bonds_to_one_beside_its_copy_in_the_next_cell": true, "largest_move_of_another_atom_A": 0.8, "counts_as_the_interface": true, "energy_eV": {"r2SCAN": 0.0, "HSE06": 0.0}, "band_offset_shift_eV": {"r2SCAN": null, "HSE06": null}}, {"relaxed_in": "r2SCAN", "place": "the second atomic layer of Si", "sort": "in place of Si", "height_over_the_boundary_A": -2.1, "neighbours": "2 Si at 2.53 Å", "replaces_atom": 75, "an_atom_beside_it_bonds_to_one_beside_its_copy_in_the_next_cell": true, "largest_move_of_another_atom_A": 0.8, "counts_as_the_interface": true, "energy_eV": {"r2SCAN": 0.04, "HSE06": 0.04}, "band_offset_shift_eV": {"r2SCAN": null, "HSE06": null}}, {"relaxed_in": "r2SCAN", "place": "the first atomic layer of Si", "sort": "in place of Si", "height_over_the_boundary_A": -0.6, "neighbours": "2 Si at 2.53 Å", "replaces_atom": 77, "an_atom_beside_it_bonds_to_one_beside_its_copy_in_the_next_cell": true, "largest_move_of_another_atom_A": 0.8, "counts_as_the_interface": true, "energy_eV": {"r2SCAN": 0.08}, "band_offset_shift_eV": {"r2SCAN": null}}, {"relaxed_in": "r2SCAN", "place": "the second atomic layer of Si₀.₇₅Ge₀.₂₅", "sort": "in place of Ge", "height_over_the_boundary_A": 2.0, "neighbours": "1 Si at 2.52 Å and 1 Ge at 2.60 Å", "replaces_atom": 85, "an_atom_beside_it_bonds_to_one_beside_its_copy_in_the_next_cell": true, "largest_move_of_another_atom_A": 0.8, "counts_as_the_interface": true, "energy_eV": {"r2SCAN": 0.06}, "band_offset_shift_eV": {"r2SCAN": null}}, {"relaxed_in": "r2SCAN", "place": "the second atomic layer of Si₀.₇₅Ge₀.₂₅", "sort": "in place of Si", "height_over_the_boundary_A": 2.1, "neighbours": "2 Si at 2.52 Å", "replaces_atom": 87, "an_atom_beside_it_bonds_to_one_beside_its_copy_in_the_next_cell": true, "largest_move_of_another_atom_A": 0.8, "counts_as_the_interface": true, "energy_eV": {"r2SCAN": 0.04}, "band_offset_shift_eV": {"r2SCAN": null}}, {"relaxed_in": "r2SCAN", "place": "the interior of Si₀.₇₅Ge₀.₂₅", "sort": "in place of Ge", "height_over_the_boundary_A": 13.0, "neighbours": "3 Si at 2.61 to 2.78 Å and 1 Ge at 2.68 Å", "replaces_atom": 117, "counts_as_the_interface": false, "energy_eV": {"r2SCAN": 0.21}}, {"relaxed_in": "r2SCAN", "place": "the interior of Si₀.₇₅Ge₀.₂₅", "sort": "in place of Si", "height_over_the_boundary_A": 13.1, "neighbours": "2 Si at 2.52 Å", "replaces_atom": 119, "an_atom_beside_it_bonds_to_one_beside_its_copy_in_the_next_cell": true, "largest_move_of_another_atom_A": 0.8, "counts_as_the_interface": false, "energy_eV": {"r2SCAN": 0.03, "HSE06": 0.02}}, {"relaxed_in": "r2SCAN", "place": "the interior of Si₀.₇₅Ge₀.₂₅", "sort": "in place of Si", "height_over_the_boundary_A": 13.1, "neighbours": "1 Si at 2.51 Å and 1 Ge at 2.59 Å", "replaces_atom": 119, "an_atom_beside_it_bonds_to_one_beside_its_copy_in_the_next_cell": true, "largest_move_of_another_atom_A": 0.8, "counts_as_the_interface": false, "energy_eV": {"r2SCAN": 0.08}}], "change_in_an_electrons_potential_energy": {"about": "In r²SCAN, with the dopant on that lowest site: the median over the other atoms in slices of 4 Å, against the deep atoms of Si.", "height_over_the_boundary_A": [-26, -22, -18, -14, -10, -6, -2, 2, 6, 10, 15, 18, 21, 26], "eV": [0.07, 0.05, 0.03, 0.01, -0.01, -0.06, 0.11, 0.15, 0.17, 0.15, 0.13, 0.12, 0.1, 0.08]}, "why_null": ["For r²SCAN's shift, HSE06's shift and a shift in sites: a site's form may exist only in a dense sheet, and no wider cell bore it out.", "For the lower density's shift: the doped cell has a partly filled band or bent bands, so that the shift depends on where it's read."], "structures": {"about": "Cartesian positions in Å, both relaxed in r²SCAN. The doped one has the lowest site at the interface, and began from PET-MAD's relaxed structure. Atoms count from 1.", "cell": [[7.6995, 0.0, 0.0], [0.0, 7.6995, 0.0], [0.0, 0.0, 54.8742]], "boundary_z": 27.24, "clean": ["Si 3.846 1.933 0.700", "Si -0.004 5.783 0.701", "Si 3.846 5.768 0.700", "Si -0.004 1.918 0.701", "Si 0.004 0.001 2.069", "Si 3.854 3.850 2.068", "Si 3.840 0.001 2.056", "Si -0.010 3.850 2.056", "Si 1.925 0.001 3.429", "Si 5.775 3.850 3.429", "Si 5.769 0.001 3.417", "Si 1.920 3.850 3.417", "Si 1.923 1.928 4.784", "Si 5.772 5.778 4.784", "Si 1.923 5.772 4.784", "Si 5.773 1.923 4.784", "Si 3.848 1.926 6.145", "Si -0.002 5.776 6.145", "Si 3.848 5.774 6.145", "Si -0.002 1.924 6.145", "Si -0.001 0.000 7.507", "Si 3.849 3.850 7.507", "Si 3.847 0.000 7.505", "Si -0.003 3.850 7.505", "Si 1.924 0.000 8.868", "Si 5.773 3.850 8.868", "Si 5.773 0.000 8.866", "Si 1.923 3.850 8.866", "Si 1.923 1.925 10.228", "Si 5.774 5.775 10.228", "Si 1.924 5.774 10.228", "Si 5.773 1.925 10.228", "Si 3.849 1.925 11.589", "Si -0.001 5.775 11.589", "Si 3.849 5.774 11.589", "Si -0.001 1.925 11.589", "Si -0.001 0.000 12.950", "Si 3.849 3.850 12.950", "Si 3.849 0.000 12.950", "Si -0.001 3.850 12.950", "Si 1.924 0.000 14.311", "Si 5.774 3.850 14.311", "Si 5.774 0.000 14.311", "Si 1.924 3.850 14.311", "Si 1.925 1.925 15.672", "Si 5.774 5.775 15.672", "Si 1.924 5.775 15.672", "Si 5.774 1.925 15.671", "Si 3.850 1.925 17.033", "Si 0.000 5.774 17.033", "Si 3.849 5.775 17.033", "Si 0.000 1.926 17.032", "Si 0.000 0.000 18.393", "Si 3.849 3.850 18.392", "Si 3.850 0.000 18.395", "Si 0.001 3.850 18.394", "Si 1.924 0.001 19.754", "Si 5.774 3.850 19.753", "Si 5.776 0.000 19.755", "Si 1.926 3.850 19.755", "Si 1.926 1.924 21.116", "Si 5.776 5.774 21.115", "Si 1.926 5.776 21.115", "Si 5.775 1.927 21.115", "Si 3.851 1.923 22.476", "Si 0.001 5.772 22.476", "Si 3.851 5.778 22.476", "Si 0.001 1.928 22.476", "Si -0.001 0.001 23.831", "Si 3.849 3.851 23.831", "Si 3.854 0.001 23.844", "Si 0.005 3.851 23.844", "Si 1.919 0.001 25.192", "Si 5.769 3.850 25.192", "Si 5.784 0.001 25.205", "Si 1.934 3.850 25.205", "Si 1.928 1.918 26.560", "Si 5.777 5.768 26.560", "Si 1.928 5.782 26.560", "Si 5.777 1.933 26.560", "Si 3.853 1.898 27.918", "Si 0.003 5.748 27.918", "Si 3.853 5.802 27.918", "Si 0.003 1.952 27.918", "Ge -0.027 0.001 29.292", "Ge 3.822 3.850 29.292", "Si 3.879 0.001 29.307", "Si 0.029 3.850 29.307", "Ge 1.944 0.000 30.704", "Ge 5.794 3.849 30.704", "Si 5.760 0.000 30.717", "Si 1.910 3.850 30.717", "Si 1.927 1.941 32.093", "Si 5.776 5.791 32.093", "Si 1.927 5.758 32.093", "Si 5.776 1.908 32.093", "Si 3.851 1.904 33.449", "Si 0.002 5.754 33.448", "Si 3.851 5.795 33.448", "Si 0.002 1.945 33.448", "Ge -0.022 0.000 34.829", "Ge 3.828 3.850 34.829", "Si 3.871 0.000 34.832", "Si 0.022 3.849 34.832", "Ge 1.947 -0.001 36.241", "Ge 5.796 3.849 36.241", "Si 5.756 -0.001 36.242", "Si 1.907 3.849 36.242", "Si 1.925 1.943 37.624", "Si 5.775 5.793 37.624", "Si 1.925 5.755 37.624", "Si 5.775 1.905 37.624", "Si 3.850 1.905 38.979", "Si 0.000 5.754 38.980", "Si 3.850 5.794 38.980", "Si 0.000 1.944 38.980", "Ge -0.022 0.000 40.361", "Ge 3.828 3.849 40.361", "Si 3.869 0.000 40.362", "Si 0.018 3.849 40.363", "Ge 1.946 0.000 41.774", "Ge 5.795 3.850 41.773", "Si 5.754 -0.001 41.772", "Si 1.904 3.850 41.772", "Si 1.923 1.944 43.155", "Si 5.773 5.794 43.155", "Si 1.923 5.755 43.155", "Si 5.773 1.905 43.155", "Si 3.848 1.905 44.511", "Si -0.002 5.756 44.510", "Si 3.848 5.793 44.510", "Si -0.002 1.943 44.511", "Ge -0.023 -0.001 45.893", "Ge 3.827 3.850 45.893", "Si 3.866 -0.001 45.892", "Si 0.017 3.850 45.892", "Ge 1.945 0.000 47.306", "Ge 5.795 3.850 47.306", "Si 5.752 0.000 47.302", "Si 1.901 3.849 47.302", "Si 1.922 1.945 48.687", "Si 5.772 5.795 48.686", "Si 1.922 5.754 48.686", "Si 5.772 1.904 48.686", "Si 3.847 1.909 50.042", "Si -0.003 5.758 50.042", "Si 3.847 5.791 50.042", "Si -0.003 1.941 50.041", "Ge -0.020 0.000 51.430", "Ge 3.830 3.850 51.430", "Si 3.864 0.000 51.417", "Si 0.014 3.850 51.418", "Ge 1.952 0.001 52.843", "Ge 5.801 3.850 52.842", "Si 5.745 0.000 52.828", "Si 1.895 3.850 52.828", "Si 1.921 1.952 54.216", "Si 5.771 5.802 54.217", "Si 1.921 5.748 54.217", "Si 5.771 1.899 54.217"], "doped": ["Si 3.853 1.925 0.660", "Si 0.003 5.774 0.660", "Si 3.853 5.760 0.660", "Si 0.003 1.910 0.660", "Si 0.011 -0.008 2.023", "Si 3.861 3.842 2.023", "Si 3.846 -0.008 2.010", "Si -0.003 3.842 2.010", "Si 1.932 -0.007 3.379", "Si 5.781 3.843 3.379", "Si 5.776 -0.007 3.366", "Si 1.926 3.843 3.366", "Si 1.929 1.920 4.728", "Si 5.779 5.771 4.728", "Si 1.929 5.765 4.728", "Si 5.779 1.915 4.728", "Si 3.854 1.919 6.085", "Si 0.004 5.770 6.084", "Si 3.854 5.768 6.085", "Si 0.004 1.917 6.084", "Si 0.006 -0.006 7.442", "Si 3.855 3.843 7.441", "Si 3.853 -0.006 7.441", "Si 0.003 3.843 7.438", "Si 1.930 -0.005 8.799", "Si 5.780 3.844 8.796", "Si 5.779 -0.005 8.797", "Si 1.928 3.844 8.794", "Si 1.929 1.922 10.152", "Si 5.780 5.768 10.152", "Si 1.929 5.767 10.152", "Si 5.780 1.921 10.152", "Si 3.854 1.924 11.508", "Si 0.005 5.769 11.509", "Si 3.855 5.768 11.508", "Si 0.005 1.923 11.509", "Si 0.005 -0.004 12.861", "Si 3.855 3.846 12.869", "Si 3.855 -0.004 12.858", "Si 0.005 3.846 12.870", "Si 1.932 -0.002 14.214", "Si 5.779 3.848 14.227", "Si 5.778 -0.002 14.213", "Si 1.930 3.848 14.227", "Si 1.932 1.916 15.576", "Si 5.778 5.780 15.576", "Si 1.932 5.780 15.577", "Si 5.778 1.916 15.576", "Si 3.855 1.917 16.936", "Si 0.005 5.785 16.928", "Si 3.855 5.782 16.936", "Si 0.005 1.913 16.928", "Si 0.004 0.000 18.306", "Si 3.854 3.850 18.276", "Si 3.855 0.000 18.308", "Si 0.004 3.849 18.259", "Si 1.929 0.001 19.670", "Si 5.787 3.851 19.615", "Si 5.781 0.001 19.672", "Si 1.921 3.850 19.615", "Si 1.906 1.951 20.999", "Si 5.799 5.749 21.000", "Si 1.907 5.750 20.999", "Si 5.800 1.953 21.000", "Si 3.852 2.025 22.305", "Si 0.004 5.736 22.387", "Si 3.852 5.677 22.305", "Si 0.004 1.962 22.388", "Si -0.002 -0.001 23.645", "Si 3.853 3.850 23.807", "Te 3.856 0.002 23.824", "Si 0.009 3.849 23.808", "Si 1.216 -0.007 25.605", "Si 5.783 3.844 25.174", "Si 6.500 -0.007 25.621", "Si 1.931 3.844 25.185", "Si 1.893 1.973 26.627", "Si 5.828 5.699 26.630", "Si 1.892 5.713 26.629", "Si 5.826 1.986 26.627", "Si 3.860 1.887 27.925", "Si 0.011 5.645 28.042", "Si 3.861 5.795 27.926", "Si 0.010 2.028 28.039", "Ge -0.021 -0.013 29.306", "Ge 3.830 3.840 29.315", "Si 3.885 -0.009 29.326", "Si 0.035 3.835 29.500", "Ge 1.950 -0.013 30.729", "Ge 5.759 3.836 30.795", "Si 5.768 -0.013 30.741", "Si 1.958 3.837 30.806", "Si 1.952 1.913 32.144", "Si 5.769 5.794 32.143", "Si 1.951 5.762 32.144", "Si 5.770 1.880 32.143", "Si 3.861 1.874 33.509", "Si 0.010 5.746 33.478", "Si 3.860 5.803 33.509", "Si 0.011 1.931 33.478", "Ge -0.013 -0.011 34.862", "Ge 3.837 3.839 34.861", "Si 3.880 -0.011 34.900", "Si 0.030 3.839 34.857", "Ge 1.946 -0.010 36.283", "Ge 5.807 3.840 36.267", "Si 5.774 -0.010 36.285", "Si 1.914 3.839 36.268", "Si 1.931 1.937 37.652", "Si 5.788 5.779 37.653", "Si 1.931 5.742 37.652", "Si 5.788 1.900 37.653", "Si 3.859 1.897 38.999", "Si 0.010 5.742 39.006", "Si 3.859 5.783 38.999", "Si 0.010 1.939 39.006", "Ge -0.012 -0.009 40.378", "Ge 3.837 3.840 40.378", "Si 3.878 -0.009 40.376", "Si 0.029 3.840 40.386", "Ge 1.956 -0.009 41.784", "Ge 5.803 3.841 41.788", "Si 5.763 -0.009 41.783", "Si 1.916 3.841 41.787", "Si 1.934 1.935 43.162", "Si 5.782 5.786 43.162", "Si 1.934 5.747 43.162", "Si 5.782 1.896 43.162", "Si 3.858 1.897 44.513", "Si 0.008 5.748 44.512", "Si 3.858 5.786 44.513", "Si 0.008 1.935 44.512", "Ge -0.013 -0.009 45.890", "Ge 3.837 3.841 45.890", "Si 3.876 -0.009 45.890", "Si 0.026 3.841 45.888", "Ge 1.954 -0.008 47.297", "Ge 5.804 3.842 47.297", "Si 5.761 -0.008 47.294", "Si 1.911 3.841 47.293", "Si 1.931 1.937 48.672", "Si 5.781 5.787 48.672", "Si 1.931 5.746 48.672", "Si 5.781 1.896 48.672", "Si 3.856 1.901 50.022", "Si 0.006 5.750 50.023", "Si 3.855 5.783 50.022", "Si 0.006 1.933 50.023", "Ge -0.012 -0.008 51.406", "Ge 3.837 3.842 51.406", "Si 3.871 -0.008 51.393", "Si 0.021 3.842 51.393", "Ge 1.959 -0.008 52.813", "Ge 5.809 3.842 52.813", "Si 5.753 -0.008 52.798", "Si 1.903 3.842 52.798", "Si 1.928 1.944 54.181", "Si 5.778 5.793 54.181", "Si 1.928 5.740 54.181", "Si 5.778 1.890 54.181"]}, "notes_on_the_results": {"warnings": ["Inside Si₀.₇₅Ge₀.₂₅, the lowest site is a distorted one only at the higher density, and the lower density's values take an undistorted one.", "On one or more of the main sites, an atom beside Te bonds to one beside its copy in the next cell. A lone dopant may not be able to take that form, so any values at the lower density are the better guide."]}, "run_times": ["r²SCAN relaxation in our DFT code, 43 runs (160 to 320 atoms): 84 to 511 s each on 16 vCPUs (AMD EPYC).", "search of the dopant's sites with the learned potential PET-MAD (160 atoms): 294 s on 16 vCPUs (Intel Xeon).", "r²SCAN single point in our DFT code, 33 runs (2 to 160 atoms): 4 to 440 s each on 16 vCPUs (AMD EPYC).", "run in our DFT code that needed a larger machine (160 atoms): 154 s on 16 vCPUs (AMD EPYC).", "HSE06 single point in our DFT code (160 atoms): 221 s on 60 vCPUs (Intel Xeon).", "HSE06 single point in our DFT code, 4 runs (160 atoms): 163 to 222 s each on 32 vCPUs (AMD EPYC).", "HSE06 single point in our DFT code, 5 runs (160 atoms): 110 to 131 s each on 16 vCPUs (AMD EPYC).", "r²SCAN single point in our DFT code (320 atoms): 322 s on 60 vCPUs (Intel Xeon).", "r²SCAN single point in our DFT code, 4 runs (320 atoms): 278 to 352 s each on 32 vCPUs (AMD EPYC).", "r²SCAN band edges of a bulk crystal in our DFT code, 4 runs (2 to 8 atoms): 4 to 18 s each on 16 vCPUs (AMD EPYC).", "HSE06 band edges of a bulk crystal in our DFT code, 2 runs (2 to 8 atoms): 6 to 17 s each on 16 vCPUs (AMD EPYC)."]}